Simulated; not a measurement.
{"formula": "K3Ba2NpS6", "space_group": "C2/m", "property": "altermagnetism and spin splitting", "method": {"name": "r²SCAN+rVV10", "program": "dft", "known_error": "Its classing of a given order agreed with a second analysis for all 137 antiferromagnets in our tests, so it is as sure as the calculated order and structure."}, "notes": ["These values belong to the calculated collinear order, which may well not be the real one, and another order would have others.", "The values leave out spin–orbit coupling.", "The remaining notes are on the crystal's structure and ground state.", "A partly filled 5f shell has several states in r²SCAN, and a calculation can end in one that is up to 0.1 eV per atom above the lowest, with another gap and another ranking of the magnetic orders.", "The moments on neptunium are the spins alone, without the orbital moment, which opposes the spin and is usually as large or larger. The real moments on neptunium, and their order, may be quite different, or they may vanish.", "r²SCAN puts the filled 5f levels of neptunium too high and the empty ones too low, so the real gap may be much wider than r²SCAN's.", "r²SCAN+rVV10 can choose the wrong magnetic order, or give one to a crystal that really has none."], "caution": "The crystal's structure or ground state is in some doubt; see the notes after the results.", "structure": {"cell": {"a": 7.585, "b": 13.115, "c": 7.646, "beta": 109.63}, "sites": [["K", "2a", 0, 0, 0], ["K", "4g", 0, 0.3293, 0], ["Ba", "4h", 0, 0.1671, 0.5], ["Np", "2d", 0, 0.5, 0.5], ["S", "4i", 0.2882, 0, 0.71], ["S", "8j", 0.2163, 0.356, 0.7153]], "relaxed_in": "r²SCAN+rVV10", "starting_structure": "a calculated one from the Alexandria database"}, "values": {"is_altermagnet": false, "largest_spin_moment_within_a_sphere_μB": 2.39}, "ground_state": {"method": "r²SCAN+rVV10", "program": "dft", "energy_above_hull_meV_per_atom": 31, "magnetic_order": "antiferromagnetic", "kind_of_order_is_decided_in_this_method": false}, "notes_on_the_results": {"notes": ["In the calculated order, spins are opposed in 2/3 of the Np–Np pairs at 7.58 Å and in all at 7.65 Å. The real crystal's pattern can be another.", "It isn't an altermagnet, since a translation takes one spin's atoms to the other's, which makes the two spins' bands the same at every k-point. None of the orders that were searched is one.", "The remaining notes are on the crystal's structure and ground state.", "The magnetic order is undecided, since the lowest states are too close to rank with confidence. The spins lie 7.6 Å or more apart and hardly couple, so they would be paramagnetic at all but the lowest temperatures.", "The gap depends on the order: in r²SCAN+rVV10 and on the same k-points, another state, with a net moment of 2.0 μB per formula unit, has a gap that is 0.14 eV narrower."]}}